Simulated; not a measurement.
{"formula": "Ca5Zn3", "space_group": "I4/mcm", "property": "surface energy and work function", "of": {"face": "(1 0 1)", "terminations": ["Ca, with Ca at 0.18 Å and Zn at 0.79 Å beneath it as cut", "Ca, with Zn at 0.60 Å beneath it as cut"]}, "method": {"name": "r²SCAN on a slab", "program": "dft", "known_error": "In our r²SCAN tests on four faces of Fe and Ni, work functions were 0.25 to 1.0 eV too low, and Fe's mean surface energy matched measurement; other magnets' are untested."}, "notes": ["The slab was started in the crystal's magnetic order, and no other was tried at the face.", "The surface stress is rough: in our test on one face of a metal, it went from 0.8 to 1.9 N/m with the mesh and the thickness.", "The cut parts a slightly buckled plane of atoms, and a face that ends in the whole plane can have very different values.", "The cut breaks 23.7 Ca–Ca (3.61 to 4.18 Å), 14.8 Ca–Zn (3.14 to 3.29 Å) and 1.5 Zn–Zn (2.49 Å) bonds per nm², for the two new faces together.", "The slab's two sides differ, so its energy and stress are their means, and any pair of numbers is in the order of the terminations.", "The slab is bare and stoichiometric. A learned potential (PET-OMat) chose its cut and starting positions, from which r²SCAN relaxed it, with its middle held. A reconstruction may have been missed, and no other thickness was tried."], "caution": "The crystal's structure or ground state is in some doubt; see the notes after the results.", "structure": {"cell": {"a": 7.784, "c": 15.521}, "sites": [["Ca", "4c", 0, 0, 0], ["Ca", "16l", 0.1735, 0.6735, 0.1471], ["Zn", "4a", 0, 0, 0.25], ["Zn", "8h", 0.3868, 0.8868, 0]], "relaxed_in": "r²SCAN", "starting_structure": "a calculated one from the Materials Project", "slab": {"atoms": 32, "thickness_A": 13.9, "surface_cell": {"a": 7.78, "b": 9.51, "gamma": 114.1}}}, "values": {"mean_surface_energy_J_per_m2": 0.7, "work_function_eV": [2.67, 2.82], "mean_tensile_surface_stress_averaged_over_directions_N_per_m": 0.6, "outer_atoms_move_out_from_slab_middle_A": [{"Ca": -0.14}, {"Ca": -0.21}]}, "ground_state": {"method": "r²SCAN", "program": "dft", "energy_above_hull_meV_per_atom": 0, "magnetic_order": "ferromagnetic"}, "notes_on_the_results": {"notes": ["Another cut of this face gives 0.69 J/m².", "The remaining notes are on the crystal's structure and ground state.", "DFT often gives a metal weak moments that the real one lacks, so this one's may not be real."]}, "run_times": {"this_property": ["The learned potential PET-OMat, first guess at the structure, which DFT may not use (16 atoms): 8 s on 4 vCPUs (Intel Xeon).", "The learned potential PET-OMat, screening and relaxations of candidate slabs, 3 runs (at most 96 atoms): from 53 s (1 face) to 3.2 min (13 faces) on 16 vCPUs (Intel Xeon), summing to 5.1 min.", "r²SCAN relaxation in a fixed cell, 9 runs (spin-polarised, cell with vacuum): from 2.6 min (32 atoms, 25 k-points, 5 steps) to 25 min (64 atoms, 12 k-points, 4 steps) on 16 vCPUs (AMD EPYC), summing to 78 min.", "r²SCAN single point, 11 runs (spin-polarised): from 2.7 min (16 atoms, 432 k-points) to 20 min (64 atoms, 24 k-points, cell with vacuum) on 16 vCPUs (AMD EPYC), summing to 1.7 h.", "Together these used 49 vCPU-hours.", "These runs were for 7 cuts of its faces together."]}}